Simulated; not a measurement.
{"formula": "CsFeUN3", "space_group": "P2_1/m", "property": "band gap", "method": {"name": "HSE06, without phonons or spin–orbit coupling", "program": "dft", "known_error": "We have no test on such magnets, and in our tests on four magnetic dioxides of actinides HSE06 missed the measured gap by 0.3 eV on average."}, "notes": ["Whether the gap is direct is judged in the zone of the magnetic cell, which is twice as large as the crystal's primitive cell and folds its bands.", "Spin–orbit coupling, which is left out, splits the 5f bands of uranium, and may change this gap markedly.", "HSE06 can open a false gap in a magnetic chalcogenide, pnictide or intermetallic compound of V, Cr, Fe, Co or Ni that is really a metal, or make a real gap far too wide: in one of our tests three times the measured one.", "HSE06 with spin–orbit coupling isn't set up here for magnets.", "The remaining notes are on the crystal's structure and ground state.", "A partly filled 5f shell has several states in r²SCAN, and a calculation can end in one that is up to 0.1 eV per atom above the lowest, with another gap and another ranking of the magnetic orders. In our tests against measurement, r²SCAN bound U₂N₃ too strongly, by 0.12 to 0.15 eV per atom, though it had UN's formation energy right.", "The ground state's moments on uranium are the spins alone, without the orbital moments that spin–orbit coupling brings. The real moments on uranium, and their order, may be quite different, or they may vanish.", "r²SCAN puts the filled 5f levels of uranium too high and the empty ones too low, so the real gap may be much wider than r²SCAN's.", "The ground state's two gaps alone don't show whether spin–orbit coupling has inverted the bands.", "r²SCAN can choose the wrong magnetic order, or give one to a crystal that really has none."], "caution": "The crystal's structure or ground state is in some doubt; see the notes after the results.", "values": {"band_gap_eV": 1.48, "gap_type": "direct", "least_direct_gap_eV": 1.48, "band_gap_with_spin_orbit_eV": null}, "structure": {"cell": {"a": 8.315, "b": 3.536, "c": 8.503, "beta": 111.03}, "sites": [["Cs", "2e", 0.2193, 0.25, 0.244], ["Fe", "2e", 0.0746, 0.25, 0.6013], ["U", "2e", 0.667, 0.25, 0.1515], ["N", "2e", 0.1685, 0.25, 0.8433], ["N", "2e", 0.5072, 0.25, 0.8751], ["N", "2e", 0.8415, 0.25, 0.4331]], "relaxed_in": "r²SCAN", "starting_structure": "a calculated one from the Alexandria database"}, "ground_state": {"method": "r²SCAN", "program": "dft", "energy_above_hull_meV_per_atom": 22, "band_gap_eV": 0.36, "band_gap_with_spin_orbit_eV": 0.26, "magnetic_order": "antiferromagnetic"}, "notes_on_the_results": {"notes": ["The remaining notes are on the crystal's structure and ground state.", "In its magnetic order, a distortion shifts atoms by up to 0.08 Å, which is averaged out in the structure that is given."]}, "run_times": {"this_property": ["HSE06 single point with band energies, 2 runs (24 atoms, 18 k-points, bands at 6 k-points, spin-polarised): 23 to 82 min each on 16 vCPUs (Intel Xeon).", "PBEsol+U single point, 2 runs (24 atoms, 8 k-points, spin-polarised): 1.7 to 3.0 min each on 4 vCPUs (Intel Xeon).", "PBEsol+U search for the lowest filling of the orbitals (24 atoms, 8 k-points, spin-polarised, light settings): 10 min on 4 vCPUs (Intel Xeon).", "Together these used 29 vCPU-hours."]}}